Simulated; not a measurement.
{"formula": "Na2CoSi4O10", "space_group": "P-1", "property": "Bader charges", "method": {"name": "r²SCAN+U (U = 2.3 eV on Co), with Bader's analysis of the density", "program": "our DFT code", "known_error": "In our tests on over 100 crystals, our DFT code's and VASP's mean charges of an element differed by 0.01 e in the median, and by about 0.3 e at most, in perchlorates, where our DFT code's match a calculation with all the electrons."}, "notes": ["Sites are numbered by element in the order of the structure's list, and are given only where an element's atoms differ by 0.05 e or more.", "A Bader charge is not an oxidation state: in a salt it's usually smaller, and in an alloy it also counts how the atoms share the space.", "Our own script averages the atoms' charges, and gives any maximum of the density on a bond between two like atoms of a non-metal or metalloid to those atoms.", "The remaining notes are on the crystal's structure and ground state.", "In our tests on oxides, the gap in r²SCAN with a U missed measured ones by 0.5 eV on average, and was about as often too wide as too narrow.", "r²SCAN+U can choose the wrong magnetic order, or give one to a crystal that really has none."], "caution": "The crystal's structure or ground state is in some doubt; see the notes after the results.", "values": {"mean_charges_e": {"Na": 0.9, "Co": 1.43, "Si": 3.33, "O": -1.66}, "charges_of_unlike_sites_e": {"O1": -1.58, "O2": -1.7, "O3": -1.7, "O4": -1.6, "O5": -1.7, "O6": -1.7, "O7": -1.7, "O8": -1.6, "O9": -1.59, "O10": -1.7}, "mean_basin_volumes_Å3": {"Na": 9.0, "Co": 11.4, "Si": 2.8, "O": 17.2}}, "structure": {"cell": {"a": 6.948, "b": 7.682, "c": 9.789, "alpha": 101.34, "beta": 102.72, "gamma": 115.47}, "sites": [["Na", "2i", 0.1602, 0.258, 0.478], ["Na", "2i", 0.2366, 0.7742, 0.9213], ["Co", "2i", 0.2554, 0.1919, 0.0788], ["Si", "2i", 0.1087, 0.8638, 0.2404], ["Si", "2i", 0.262, 0.5637, 0.305], ["Si", "2i", 0.3098, 0.1192, 0.7464], ["Si", "2i", 0.4066, 0.7864, 0.6391], ["O", "2i", 0.0675, 0.8937, 0.0823], ["O", "2i", 0.0741, 0.125, 0.6822], ["O", "2i", 0.0963, 0.6445, 0.2296], ["O", "2i", 0.1549, 0.3265, 0.2268], ["O", "2i", 0.2475, 0.895, 0.6378], ["O", "2i", 0.2854, 0.5996, 0.4808], ["O", "2i", 0.3503, 0.046, 0.3647], ["O", "2i", 0.3869, 0.1427, 0.9162], ["O", "2i", 0.4346, 0.7091, 0.7758], ["O", "2i", 0.4844, 0.2949, 0.6959]], "relaxed_in": "r²SCAN+U (U = 2.3 eV on Co)", "starting_structure": "a calculated one from the Materials Project"}, "ground_state": {"method": "r²SCAN+U", "program": "our DFT code", "energy_above_hull_meV_per_atom": 0, "magnetic_order": "ferromagnetic", "kind_of_order_is_decided_in_this_method": false}, "notes_on_the_results": {"notes": ["The basins leave out 2% of the cell, where the density is under 0.001 electrons per bohr³.", "The remaining notes are on the crystal's structure and ground state.", "The magnetic order is undecided, since the lowest states are too close to rank with confidence."]}, "run_times": {"this_property": ["Our DFT code, r²SCAN+U single point with Bader charges (34 atoms, 96 k-points, spin-polarised): 2.2 min on 16 vCPUs (AMD EPYC)."]}}